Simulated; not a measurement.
{"formula": "Y6Si2SbTe3", "space_group": "C2/m", "property": "optical response and colour of a metal", "method": {"name": "r²SCAN+rVV10", "program": "dft", "known_error": "In our tests on 21 metals, its reflectance near 633 nm missed the measured one by 4 percentage points in the median, but by 19 to 28 in copper, TiN and AuAl₂, and in an earlier test by 38 in VN."}, "notes": ["The spectrum is that of independent particles, without local fields or spin–orbit coupling. The free electrons' damping isn't calculated, but taken as 0.1 eV. The transitions between bands are smeared by 0.1 eV, and their lifetimes, which would smooth peaks and dips, are left out.", "A reflectance is a flat surface's at normal incidence, and the colour is that of its mirror reflection in daylight. They and ε are means over polarisations. The film is free-standing and has that mean ε, and the sunlight is AM1.5G. The sphere is far smaller than the wavelength, and a value for a range is a mean over photon energy.", "The lowest plasmon is taken as the first energy at which ε₁ rises through zero with an ε₂ under 2, or under 5 if that zero is sharp. The strongest peak of energy loss can lie far higher."], "structure": {"cell": {"a": 18.787, "b": 4.261, "c": 8.646, "beta": 104}, "sites": [["Y", "4i", 0.1676, 0, 0.1101], ["Y", "4i", 0.1744, 0, 0.5671], ["Y", "4i", 0.4882, 0, 0.7492], ["Si", "4i", 0.3322, 0, 0.6646], ["Sb", "2a", 0, 0, 0], ["Te", "2c", 0, 0, 0.5], ["Te", "4i", 0.3369, 0, 0.166]], "relaxed_in": "r²SCAN+rVV10", "starting_structure": "a calculated one from the Alexandria database"}, "values": {"unscreened_plasma_energy_of_free_electrons_eV": 2.95, "least_unscreened_plasma_energy_over_polarisations_eV": 2.66, "polarisation_of_plasmon_and_onset": "in the direction in which the crystal conducts best", "lowest_plasmon_eV": 0.79, "interband_onset_eV": 0.87, "width_of_clear_window_above_plasmon_eV": 0.08, "reflectance_percent": {"450 nm": 33, "550 nm": 35, "633 nm": 38, "650 nm": 38}, "permittivity_at_633_nm": {"ε1": 6.7, "ε2": 11}, "interband_ε2": {"0.5 eV": 0.48, "0.75 eV": 0.3, "1 eV": 1.4, "1.25 eV": 7.0, "1.5 eV": 12, "2 eV": 10, "3 eV": 8.7, "5 eV": 10}, "colour_CIELAB": {"L*": 66, "a*": 1, "b*": 3, "C*": 3}, "sunlight_absorbed_by_an_opaque_piece_percent": 63, "daylight_through_a_10_nm_film_percent": 41, "width_of_hyperbolic_range_eV": 0.0, "absorption_of_a_small_sphere_in_water_um2_per_um3": {"400 to 700 nm": 14, "700 to 1350 nm": 4.1}, "mean_interband_ε2_from_800_to_2500_nm": 4.0}, "ground_state": {"method": "r²SCAN+rVV10", "program": "dft", "energy_above_hull_meV_per_atom": 4, "magnetic_order": "none"}, "notes_on_the_results": {"notes": ["The free electrons' plasma energy is 2.95 eV (3.2 along b, 3.0 at 47° from c and 2.7 at 33° from a). The plasmon is given for light polarised in the direction in which the crystal conducts best. With the transitions between bands, the lowest plasmon lies at 0.79 eV, where that polarisation's ε₁ rises through zero and ε₂, with the free electrons' part, is 2.6. With such a loss a zero counts only if its width is under a fifth of its energy, and this one's width is 0.10 eV, which depends on the assumed damping.", "Up to 8 eV, the mean ε₂ of the transitions between bands has local peaks of 12 at 1.6 eV and 11 at 4.9 eV. For light polarised in the direction in which the crystal conducts best, the ε₂ of the transitions between bands first reaches 1 at 0.87 eV. It stays under 1 from the plasmon up to 0.87 eV, which is a clear window of 0.08 eV, less than the transitions are smeared by.", "Between 0.5 and 5 eV, a small sphere of it in water absorbs with its most prominent peak at 0.71 eV, where its cross-section for each volume is 25 μm² per μm³ and ε is −3.1 + 2.7i for the polarisation that absorbs most. By 5 eV that cross-section has risen further, to 43. The sphere's plasmon needs ε₁ near −3.5 and a small ε₂.", "From 5.23 eV to 5.74 eV, ε₁ is negative for one polarisation and positive for another. But to count as hyperbolic it has to be larger in size than ε₂ in both, and no such range is 0.05 eV wide. Within that stretch it comes nearest at 5.36 eV, where ε is −0.79 + 10i at 46° from a and 0.63 + 8.1i at 32° from c."]}, "run_times": {"this_property": ["r²SCAN+rVV10 single point with independent-particle optics (12 atoms, 200 k-points, 100-point k-mesh for the optics, 192 bands, k·p interpolation between the k-points): 64 s on 16 vCPUs (AMD EPYC)."]}}